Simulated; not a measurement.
{"formula": "Sc2Hf3Zn2", "space_group": "R3m", "property": "orbital make-up of the electronic states", "method": {"name": "r²SCAN, with Löwdin's projections of the states", "program": "our DFT code", "known_error": "In our tests on 61 crystals, our DFT code and VASP agreed within 0.05 eV on a centre and 1 point on a share nine times in ten, but another choice of orbitals often changes a share by 10 to 60% of itself, and typically moves a centre by 0.1 eV, or by 0.3 for an early metal's d and 0.7 for a metal's p."}, "notes": ["Our DFT code projects the states on free atoms' orbitals, made orthogonal by Löwdin's method, and our own script averages over energy, so counts and shares are approximate.", "A shell's centre is the mean energy of the middle 80% of its filled states, over all its element's atoms, and its marks are the means around their 10% and 90% points. Its count includes its share of the bonds, so a formally empty shell has one too.", "In our tests against measurement (in arXiv:1505.05245 and arXiv:2007.11150), r²SCAN put the d states of Zn and Cd 1.6 to 3.2 eV too high.", "Energies are from the Fermi level, and states are counted down to −17 eV. A shell may have gaps between its marks, so its centre is a mean and needn't be a level. Weight in a distant band can pull a mark far out, and the centre too.", "Densities of states are of both spins, and are converged to about 5%, except beside narrow peaks and in dips. Those at the Fermi level are averaged over about 0.1 eV, so beside a steep edge they take in its tail.", "The rest of the states lies in shells that aren't named, such as most elements' outer s, or in no orbital, as between the atoms. Most metals' empty p shells aren't projected on, so their neighbours' counts and shares take in part of that weight.", "The d shell of Sc is wide enough to take in part of the neighbours' states, so its weight in the filled states and at the Fermi level can be too high.", "These states are calculated without spin–orbit coupling, which would split Hf 5d."], "structure": {"cell": {"a": 4.814, "c": 21.206}, "sites": [["Sc", "3a", 0, 0, 0], ["Sc", "3a", 0, 0, 0.4293], ["Hf", "3a", 0, 0, 0.1657], ["Hf", "3a", 0, 0, 0.5737], ["Hf", "3a", 0, 0, 0.8399], ["Zn", "3a", 0, 0, 0.2961], ["Zn", "3a", 0, 0, 0.7077]], "relaxed_in": "r²SCAN", "starting_structure": "a calculated one from the Open Quantum Materials Database"}, "values": {"filled_shells": {"Sc 3d": {"electrons_per_atom": 1.9, "centre_eV": -1.54, "lower_mark_eV": -4.1, "upper_mark_eV": -0.3}, "Hf 5d": {"electrons_per_atom": 3.3, "centre_eV": -1.76, "lower_mark_eV": -3.7, "upper_mark_eV": -0.6}, "Zn 3d": {"electrons_per_atom": 9.9, "centre_eV": -7.32, "lower_mark_eV": -7.4, "upper_mark_eV": -7.2}}, "states_at_the_fermi_level_per_eV_per_atom": 0.49, "mean_states_per_eV_per_atom_in_ranges_from_the_fermi_level": {"−1.5 to 0 eV": 0.78, "−0.3 to 0 eV": 0.45, "0 to 0.3 eV": 0.84, "0 to 1.5 eV": 1.04}, "shares_at_the_fermi_level_percent": {"Hf 5d": 41, "Sc 3d": 39, "Zn 3d": 1, "the rest": 20}, "states_at_the_fermi_level_per_eV_per_atom_of_its_element": {"Sc 3d": 0.67, "Hf 5d": 0.47, "Zn 3d": 0.011}}, "ground_state": {"method": "r²SCAN", "program": "our DFT code", "energy_above_hull_meV_per_atom": 92, "magnetic_order": "none"}, "notes_on_the_results": {"notes": ["Within 1.5 eV of the Fermi level the density of states, per eV and atom and averaged over about 0.1 eV, is highest (1.87) at +1.30 eV. Within 1.5 eV of the Fermi level it is lowest (0.39) at −0.10 eV."]}, "run_times": {"this_property": ["Our DFT code, r²SCAN single point with density of states (7 atoms, 9×9×9 k-mesh, 16×16×16 k-mesh for the density of states): 73 s on 16 vCPUs (Intel Xeon)."]}}